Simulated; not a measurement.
{"formula": "La2CoAgC", "space_group": "P4/mmm", "property": "plasma frequency and Fermi velocity", "method": {"name": "r²SCAN", "program": "The DFT code and BoltzTraP2 26.3.1", "known_error": "In our tests on 28 metals, its plasma frequencies missed the measured ones by 13% in the median and were mostly too high, most of all in the magnets Fe and FeSn, at 1.7 and 2.6 times the measured."}, "notes": ["BoltzTraP2 interpolated the bands from 245 irreducible k-points. The sums over the Fermi surface are at 300 K, without spin–orbit coupling. The plasma frequency is Drude's, unscreened. All electrons are taken to have one mean free path λ, which isn't calculated. Correlations that make electrons heavier are left out.", "These are the figures of the magnetic order that is given, and can change much with that order.", "The remaining notes are on the crystal's structure and ground state.", "r²SCAN can give a metal moments that are too large, or that the real one lacks, and can choose the wrong order."], "values": {"plasma_frequency_eV": 2.67, "rms_fermi_velocity_1e5_m_per_s": 3.61, "resistivity_times_mean_free_path_1e-16_ohm_m2": 27.3, "lowest_plasma_frequency_eV": 2.6, "highest_plasma_frequency_eV": 2.7, "resistivity_times_mean_free_path_along_best_axis_1e-16_ohm_m2": 26.7, "resistivity_times_mean_free_path_along_worst_axis_1e-16_ohm_m2": 28.7}, "structure": {"cell": {"a": 5.405, "c": 3.654}, "sites": [["La", "2e", 0, 0.5, 0.5], ["Co", "1a", 0, 0, 0], ["Ag", "1c", 0.5, 0.5, 0], ["C", "1b", 0, 0, 0.5]], "relaxed_in": "r²SCAN", "starting_structure": "a calculated one from the Open Quantum Materials Database"}, "ground_state": {"method": "r²SCAN", "program": "dft", "energy_above_hull_meV_per_atom": 0, "magnetic_order": "antiferromagnetic"}, "notes_on_the_results": {"notes": ["The plasma frequency is 2.70 eV in the ab plane and 2.60 along c, with a root mean square of 2.67. On their own k-mesh, these sums have 0.45 states per eV and atom at the Fermi level.", "The resistivity times λ is 26.7 × 10⁻¹⁶ Ω m² in the ab plane and 28.7 along c, with a harmonic mean of 27.3."]}, "run_times": {"this_property": ["r²SCAN single point with band energies, 5 runs (10 atoms, 400 k-points, spin-polarised): from 17 s (bands at 48 k-points) to 33 s (bands at 320 k-points) on 16 vCPUs (AMD EPYC), summing to 2.1 min.", "BoltzTraP2, band interpolation and Boltzmann transport, 3 runs (10 atoms, 12 bands): from 4 s (48 irreducible k-points) to 4 s (245 irreducible k-points) on 4 vCPUs (Intel Xeon), summing to 12 s.", "Together these used 35 vCPU-minutes."]}}